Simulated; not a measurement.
{"formula": "Rb2MgMnH6", "space_group": "P-3m1", "property": "effective masses", "method": {"name": "r²SCAN without spin–orbit coupling or phonons, as the bare bands' conductivity masses, averaged over each edge's carriers at 300 K", "program": "The DFT code and BoltzTraP2 26.3.1", "known_error": "We have no test on magnets or on bands as narrow as its holes', whose masses depend strongly on the functional, and whose real carriers often hop as small polarons."}, "notes": ["A carrier's mass is the harmonic mean over directions.", "The distance to the next band is the least at one k-point, among the states within 0.1 eV of the edge.", "The masses are averaged over magnetic domains.", "The moments are held in their order, which a real crystal may have lost at 300 K. Another order, even of nearly the same energy, can halve or double a heavy mass.", "Values are capped at 50 mₑ. A heavier mass is only rough, and the interpolation's noise can make it far too light.", "The remaining notes are on the crystal's structure and ground state.", "r²SCAN can choose the wrong magnetic order, or give one to a crystal that really has none."], "caution": "Some of these results are doubtful; see the notes after them.", "structure": {"cell": {"a": 6.038, "c": 4.898}, "sites": [["Rb", "2d", "1/3", "2/3", 0.2873], ["Mg", "1a", 0, 0, 0], ["Mn", "1b", 0, 0, 0.5], ["H", "6i", 0.1311, 0.8689, 0.7061]], "relaxed_in": "r²SCAN", "starting_structure": "a calculated one, made by putting other elements into a structure from the Materials Project or the Crystallography Open Database and relaxing it with the learned potential PET-OMat"}, "values": {"electron_mass_mₑ": 2.9, "electron_masses_by_direction_mₑ": {"in the ab plane": 3.8, "along c": 2.0}, "electron_density_of_states_mass_mₑ": 3.4, "effective_density_of_conduction_states_at_300_K_per_cm3": 1.6e+20, "distance_to_the_next_conduction_band_of_its_spin_eV": 0.45, "hole_mass_mₑ": 11, "hole_masses_by_direction_mₑ": {"in the ab plane": 8.0, "along c": "over 50"}, "hole_density_of_states_mass_mₑ": 13, "effective_density_of_valence_states_at_300_K_per_cm3": 1.1e+21, "distance_to_the_next_valence_band_of_its_spin_eV": 0.38}, "ground_state": {"method": "r²SCAN", "program": "dft", "energy_above_hull_meV_per_atom": 8, "magnetic_order": "antiferromagnetic"}, "notes_on_the_results": {"notes": ["Holes: 7.97 mₑ in the ab plane and 62 along c, with a harmonic mean of 11.2. Their density-of-states mass, with all bands and valleys, is 12.8 mₑ. At the edge's own wavevector, the next band of its spin lies 0.52 eV lower. Among the states within 0.1 eV of the edge, that vertical distance falls to about 0.38 eV.", "The gap of these bands, 1.06 eV, is well under HSE06's, 2.73, but HSE06 can overstate the gaps of such compounds, so either may be the nearer.", "The magnetic cell is twice as large as the crystal's primitive cell. That folds the bands, so the next band can be the same one, brought from another wavevector.", "The remaining notes are on the crystal's structure and ground state.", "In its magnetic order, a distortion strains the crystal by up to 1.0% and shifts atoms by up to 0.02 Å, which is averaged out in the structure that is given.", "Without a U, the gap in r²SCAN of a compound with moments on an open d shell can be several times too narrow."]}, "run_times": {"this_property": ["r²SCAN single point with band energies, 5 runs (20 atoms, 144 k-points, spin-polarised): from 9 s (bands at 55 k-points) to 29 s (bands at 320 k-points) on 16 vCPUs (AMD EPYC), summing to 96 s.", "BoltzTraP2, band interpolation and Boltzmann transport (20 atoms, 8 bands, 383 irreducible k-points): 6 s on 4 vCPUs (AMD EPYC).", "Together these used 26 vCPU-minutes."]}}